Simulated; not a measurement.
{"formula": "Ba2Ag2Au", "space_group": "Amm2", "property": "relaxed structure and formation energy", "method": {"name": "r²SCAN", "program": "dft", "known_error": "On alloys and other crystals with few anions or none in our tests, it missed measured formation enthalpies by 0.05 eV per atom and volumes by 1.5% on average. Its competing phases and elements may have used any of our builds. Put on one zero, their energies agreed within 0.13 meV per atom in nine of ten, but about one magnetic run in fifty ended in another state."}, "notes": ["A learned potential took the relaxation's first steps, and DFT finished it. No distortion of lower symmetry was looked for, except any that an order of spins or orbitals brings, so the crystal may be unstable against one.", "The values with spin–orbit coupling rest on a further run, with no atom moved. All the others leave it out.", "The hull is built from a list of measured and predicted phases of these elements, in the same method. Most of those were relaxed by a learned potential and then loosely by DFT, which in a few left the potential's cell as it was.", "In our tests the cohesive energies of 22 transition metals missed by 0.4 eV per atom on average, and a compound carries its elements' errors in proportion.", "The states at the Fermi level are averaged over about 0.1 eV.", "A label such as Ba1 counts that element's sites, in the structure's order.", "The formation energy is relative to bcc Ba, fcc Ag and fcc Au."], "structure": {"cell": {"a": 4.361, "b": 4.681, "c": 15.233}, "sites": [["Ba", "2a", 0, 0, 0], ["Ba", "2a", 0, 0, 0.2558], ["Ag", "2b", 0.5, 0, 0.4366], ["Ag", "2b", 0.5, 0, 0.6285], ["Au", "2b", 0.5, 0, 0.8226]], "relaxed_in": "r²SCAN", "before_relaxation": {"source": "a calculated one from the Alexandria database", "space_group": "Amm2", "cell": {"a": 4.386, "b": 4.756, "c": 15.423}, "sites": [["Ba", "2a", 0, 0, 0], ["Ba", "2a", 0, 0, 0.2573], ["Ag", "2b", 0.5, 0, 0.4366], ["Ag", "2b", 0.5, 0, 0.6292], ["Au", "2b", 0.5, 0, 0.8236]]}}, "values": {"formation_energy_eV_per_atom": -0.434, "energy_above_hull_meV_per_atom": 56, "cohesive_energy_eV_per_atom": 3.08, "band_gap_eV": 0.0, "states_at_fermi_level_per_eV_per_atom": 0.52, "unenhanced_sommerfeld_coefficient_mJ_per_K2_per_mol_of_atoms": 1.23, "density_g_per_cm3": 7.34, "volume_Å3_per_atom": 31.1, "magnetic_order": "none", "formation_energy_with_spin_orbit_eV_per_atom": -0.431, "band_gap_with_spin_orbit_eV": 0.0, "states_at_fermi_level_with_spin_orbit_per_eV_per_atom": 0.53, "dimensions_of_bonding": 3, "is_polar": true, "nearest_neighbours_Å": {"Ag–Au": 2.91, "Ag–Ag": 2.92, "Ba–Ag": 3.34, "Ba–Au": 3.36}, "neighbours": {"Ba1": "8 Ag (4 at 3.34 and 4 at 3.75 Å), 2 Au at 3.47 Å and 1 Ba at 3.90 Å", "Ba2": "4 Au at 3.36 Å, 6 Ag (2 at 3.51 and 4 at 3.74 Å) and 1 Ba at 3.90 Å", "Ag1": "2 Au at 2.91 Å, 1 Ag at 2.92 Å and 6 Ba (4 at 3.34 and 2 at 3.51 Å)", "Ag2": "1 Ag at 2.92 Å, 1 Au at 2.96 Å (Ag–Ag–Au 180°) and 8 Ba (4 at 3.74 and 4 at 3.75 Å)", "Au": "3 Ag (2 at 2.91 and 1 at 2.96 Å) and 6 Ba (4 at 3.36 and 2 at 3.47 Å)"}, "lowest_mixture_of_other_formulas": [{"formula": "BaAg2", "space_group": "P6/mmm", "share_of_atoms": 0.6, "formation_energy_eV_per_atom": -0.291, "structure_is_from": "the Materials Project"}, {"formula": "BaAu", "space_group": "Pnma", "share_of_atoms": 0.4, "formation_energy_eV_per_atom": -0.789, "structure_is_from": "the Materials Project"}], "energy_above_that_mixture_meV_per_atom": 56}, "notes_on_the_results": {"notes": ["Another structure of this formula, one from Alexandria in space group C2/m, lies 25 meV per atom below the crystal. That structure has a formation energy of −0.459 eV per atom and 32.1 Å³ per atom, and is listed with 10 atoms in its primitive cell. On its own mesh of k-points, that structure's gap is zero in r²SCAN.", "The BaAg₂ in the mixture lies 7 meV per atom below a measured form, which is in space group Imma (COD 2009180).", "No lower state came from starting with parallel or opposed spins. The first, coarse run had moments, which died in the relaxation."]}, "run_times": {"relaxation_and_ground_state": ["The learned potential PET-MAD, first guess at the structure, which DFT may not use (5 atoms): 10 s on 4 vCPUs (Intel Xeon).", "r²SCAN single point, 12 runs: from 13 s (5 atoms, 216 k-points, light settings) to 53 s (10 atoms, 108 k-points, spin-polarised, light settings) on 4 vCPUs (Intel Xeon), summing to 6.0 min.", "r²SCAN single point, 2 runs (10 atoms, spin-polarised, light settings): 10 s (144 k-points) and 25 s (120 k-points) on 16 vCPUs (AMD EPYC).", "r²SCAN relaxation (5 atoms, 280 k-points, spin-polarised, 5 steps): 11 s on 16 vCPUs (AMD EPYC).", "r²SCAN single point with band energies (5 atoms, 280 k-points, bands at 262 k-points): 6 s on 16 vCPUs (AMD EPYC).", "r²SCAN single point with density of states (5 atoms, 144 k-points, 1,152-point k-mesh for the density of states): 38 s on 4 vCPUs (Intel Xeon).", "r²SCAN+SOC single point with density of states (5 atoms, 144 k-points, 1,152-point k-mesh for the density of states): 35 s on 16 vCPUs (Intel Xeon).", "Together these used 50 vCPU-minutes."]}}